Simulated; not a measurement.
{"formula": "Sr3PaO6", "space_group": "R-3", "property": "plasma frequency and Fermi velocity", "method": {"name": "r²SCAN", "program": "The DFT code and BoltzTraP2 26.3.1", "known_error": "In our tests on 28 metals, its plasma frequencies missed the measured ones by 13% in the median and were mostly too high, most of all in the magnets Fe and FeSn, at 1.7 and 2.6 times the measured."}, "notes": ["BoltzTraP2 interpolated the bands from 342 irreducible k-points. The sums over the Fermi surface are at 300 K, without spin–orbit coupling. The plasma frequency is Drude's, unscreened. All electrons are taken to have one mean free path λ, which isn't calculated. Correlations that make electrons heavier are left out.", "In reality an actinide's 5f bands are much changed by spin–orbit coupling and by correlation, which are left out, so these figures are only a rough guide wherever those bands reach the Fermi level.", "These are the figures of the magnetic order that is given, and can change much with that order.", "The remaining notes are on the crystal's structure and ground state.", "Few compounds of Pa have been made, so a missing competing phase is likelier than usual.", "The ground state's two gaps alone don't show whether spin–orbit coupling has inverted the bands.", "Without a U, r²SCAN can turn an insulating oxide or halide with moments into a metal.", "r²SCAN can give a metal moments that are too large, or that the real one lacks, and can choose the wrong order."], "structure": {"cell": {"a": 10.138, "c": 12.085}, "sites": [["Sr", "18f", 0.036, 0.2669, 0.2131], ["Pa", "3a", 0, 0, 0], ["Pa", "3b", 0, 0, 0.5], ["O", "18f", 0.025, 0.1739, 0.8867], ["O", "18f", 0.0284, 0.1963, 0.4097]], "relaxed_in": "r²SCAN", "starting_structure": "a calculated one from the Alexandria database"}, "values": {"plasma_frequency_eV": 0.56, "rms_fermi_velocity_1e5_m_per_s": 0.64, "resistivity_times_mean_free_path_1e-16_ohm_m2": 103, "lowest_plasma_frequency_eV": 0.53, "highest_plasma_frequency_eV": 0.58, "resistivity_times_mean_free_path_along_best_axis_1e-16_ohm_m2": 99.8, "resistivity_times_mean_free_path_along_worst_axis_1e-16_ohm_m2": 112, "spin_polarisation_of_current_percent": -100}, "ground_state": {"method": "r²SCAN", "program": "dft", "energy_above_hull_meV_per_atom": 59, "magnetic_order": "ferromagnetic", "kind_of_order_is_decided_in_this_method": false}, "notes_on_the_results": {"notes": ["The plasma frequency is 0.58 eV in the ab plane and 0.53 along c, with a root mean square of 0.56.", "The resistivity times λ is 99.8 × 10⁻¹⁶ Ω m² in the ab plane and 112 along c, with a harmonic mean of 103.", "The mean plasma frequency is 0.00 eV for the majority spin and 0.56 eV for the minority spin, which add in squares. In these sums the two spins have 0.00 and 0.53 states per eV and atom. With one relaxation time, the current's spin polarisation is 100%, in favour of the minority spin."]}, "run_times": {"this_property": ["r²SCAN single point with band energies, 5 runs (20 atoms, 250 k-points, spin-polarised): from 26 s (bands at 46 k-points) to 61 s (bands at 320 k-points) on 16 vCPUs, summing to 3.3 min.", "BoltzTraP2, band interpolation and Boltzmann transport, 3 runs (20 atoms, 14 bands): from 3 s (46 irreducible k-points) to 4 s (342 irreducible k-points) on 4 vCPUs (AMD EPYC), summing to 10 s.", "Together these used 53 vCPU-minutes."]}}